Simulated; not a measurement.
{"formula": "ScWN3", "space_group": "R3c", "property": "point defect", "of": {"defect": "interstitial N"}, "method": {"name": "DD-RSH-CAM supercell at one k-point, with the atoms held where r²SCAN left them after a search in PBEsol, and corrected for its size", "program": "VASP 6.6.1, with our DFT code for the band gap and the permittivities, and pydefect 0.10.1 for the correction"}, "notes": ["Charges from +5 to −3 were calculated, in a supercell of 80 atoms whose images lie 10.6 Å apart. There, at one mean-value k-point, away from Γ, VASP relaxed 31 defect structures with PBEsol, and then, with r²SCAN, the best at each charge that the defect held. A relaxation stops, often at its first step in the second functional, once it is predicted to gain under 4 meV more in the first or 8 meV in the second, and that gain is counted. One that runs out of steps may have up to 50 meV left. The size correction (after Kumagai and Oba) uses a static permittivity of 23 to 90 by axis.", "Only its likeliest places were calculated, so a lower one may have been missed. Only the nearest neighbours are listed, so longer bonds may be left out.", "The remaining notes are on the crystal's structure and ground state.", "The gap in r²SCAN is typically 20 to 30% too narrow, by our tests.", "With spin–orbit coupling a gap in r²SCAN is usually too narrow, so it needn't be nearer the real one than the gap without."], "caution": "Some of these results are doubtful; see the notes after them.", "structure": {"cell": {"a": 5.318, "c": 14.16}, "sites": [["Sc", "6a", 0, 0, 0], ["W", "6a", 0, 0, 0.2207], ["N", "18b", 0.0545, 0.3402, 0.2782]], "relaxed_in": "r²SCAN", "starting_structure": "a calculated one from the Alexandria database"}, "values": {"host_band_gap_eV": 2.39, "stable_charges": [5, 1, -1], "further_charges_may_be_stable": true, "transition_levels": [{"charges": "+5/+1", "above_valence_band_eV": 1.75, "below_conduction_band_eV": 0.64}, {"charges": "+1/-1", "above_valence_band_eV": 1.87, "below_conduction_band_eV": 0.52}]}, "ground_state": {"method": "r²SCAN", "program": "our DFT code", "energy_above_hull_meV_per_atom": 49, "magnetic_order": "none"}, "notes_on_the_results": {"notes": ["VASP then ran DD-RSH-CAM on seven of the defect's structures and on the perfect cell, with the atoms held. Those are the states that were stable in r²SCAN or might become so, and the hybrid hasn't tested any other charge. The valence-band top is the perfect cell's highest level, moved by r²SCAN's step from its k-point to the true top, and the gap of 2.4 eV is DD-RSH-CAM's by our DFT code. These values leave out spin–orbit coupling, which narrows the ground state's gap by 0.11 eV. DD-RSH-CAM's share of exact exchange falls from 100% at short range to 9% at long range, which is the inverse of the crystal's electronic permittivity, and is half way between at 0.3 Å. Where a band edge is made of d levels whose shell isn't full, DD-RSH-CAM's gap can be far too wide: by 1 to 3 eV in the monoxides from MnO to NiO (Liu et al., 2020, J. Phys.: Condens. Matter 32, 015502). In our tests it is 0.7 eV too wide in TiO₂, whose shell is empty, and in LiCoO₂, whose cobalt has no moment, it is 6.5 eV where HSE06 gives 4.2.", "As the Fermi level rises through the gap, the defect's charge goes from +5 to +1, then −1. (+5/+1) lies 1.75 eV above the valence-band top and 0.64 eV below the conduction-band bottom. It takes more than one electron at once (negative U), and there the charge +4 lies 0.43 eV higher, +3 lies 0.32 eV higher and +2 lies 0.40 eV higher. (+1/−1) lies 1.87 eV above the valence-band top and 0.52 eV below the conduction-band bottom. It takes more than one electron at once, but there the charge 0 lies 0.07 eV higher, so near that a negative U isn't shown.", "Counting from the valence-band top, the study from r²SCAN's energies, in HSE06's gap of 2.4 eV, has (+5/+1) at 1.67 eV; (+1/−1) at 1.75 eV. That puts (+5/+1) 0.77 eV and (+1/−1) 0.69 eV below HSE06's conduction-band bottom.", "At a charge of −1, it has 1 N at 1.44 Å. At a charge of +1, it has 2 N at 1.47 Å. At a charge of +5, it has 3 N at 1.32 to 1.36 Å.", "At a charge of +5, DD-RSH-CAM leaves a force of 1.5 eV/Å, net of any in the perfect cell, on an atom, so that state might gain up to some tenths of an eV by relaxing.", "At a charge of +5 the correction for the cell's size is 0.5 eV. It takes the charge as a point, and hasn't been tested here at so high a charge, so what rests on that state is less sure than usual."], "on_the_method": {"known_error": "This sort of defect wasn't checked systematically, but donors' levels deeper than 0.1 eV were 0.4 eV from measured ones on average, and anion vacancies' 0.2 eV."}}, "run_times": {"this_property": ["Our DFT code, r²SCAN DFPT permittivity and Born charges with their ground state (10 atoms, 5×5×5 k-mesh, further k-points of its own for the field's response): 36 s on 4 vCPUs (AMD EPYC 7R13).", "Our DFT code, RPA@r²SCAN dielectric matrix at one q-point with its ground state (10 atoms, 4 k-points, 1,038 empty bands, 150 eV screening cutoff): 18 s on 16 vCPUs (AMD EPYC).", "Our DFT code, DD-RSH-CAM single point (10 atoms, 108 k-points): 26 s on 16 vCPUs (AMD EPYC).", "Our DFT code, DD-RSH-CAM's screened stand-in single point with band energies (10 atoms, 108 k-points, bands at 4 k-points): 56 s on 16 vCPUs (AMD EPYC).", "Our DFT code, r²SCAN single point (10 atoms, 108 k-points): 9 s on 4 vCPUs (AMD EPYC).", "Our DFT code, HSE06 single point with band energies (10 atoms, 108 k-points, bands at 4 k-points): 41 s on 16 vCPUs (AMD EPYC).", "Our DFT code, r²SCAN single point with band energies (10 atoms, 196 k-points, bands at 4 k-points): 10 s on 4 vCPUs (AMD EPYC).", "Our DFT code, r²SCAN DFPT Γ-point phonons, permittivity and Born charges with their ground state (10 atoms, 5×5×5 k-mesh, further k-points of its own for the field's response): 23 s on 16 vCPUs (AMD EPYC).", "pydefect, finite-size charge corrections, 42 runs: 2 to 5 s each on 4 vCPUs, summing to 1.9 min.", "Its runs, timed or not, include those on the perfect crystal, and the semilocal search for the defect's structures."]}}